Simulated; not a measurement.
{"formula": "SrCuScSe3", "space_group": "P2_1/m", "property": "electric field gradients and quadrupole couplings", "method": {"name": "r²SCAN", "program": "dft", "known_error": "In our tests on 74 crystals, 83 quadrupole couplings of various elements lay typically 10% from the measured ones, and within 25% four times in five, though small ones can be far off."}, "notes": ["The gradients are for atoms at rest. Vzz is the tensor's principal value of largest size. A coupling is the size of eQVzz/h, for the isotope's tabulated quadrupole moment Q (Stone, IAEA, INDC(NDS)-0833, 2021). A site's number counts its element's sites in the structure's order.", "The remaining notes are on the crystal's structure and ground state.", "r²SCAN puts Cu's and Ag's filled d levels too high, so such a compound's gap is typically 0.6 to 1.1 eV too narrow, and can close."], "caution": "Some of these results are doubtful; see the notes after them.", "structure": {"cell": {"a": 8.25, "b": 3.975, "c": 8.936, "beta": 105.5}, "sites": [["Sr", "2e", 0.1986, 0.25, 0.2465], ["Cu", "2e", 0.0796, 0.25, 0.5853], ["Sc", "2e", 0.676, 0.25, 0.1618], ["Se", "2e", 0.1067, 0.25, 0.8649], ["Se", "2e", 0.5533, 0.25, 0.8432], ["Se", "2e", 0.7656, 0.25, 0.4726]], "relaxed_in": "r²SCAN", "starting_structure": "a calculated one from the Open Quantum Materials Database"}, "values": {"sites": {"Sr": {"Vzz_1e21_V_per_m2": 1.97, "asymmetry": 0.04, "isotope": "87Sr", "quadrupole_coupling_size_MHz": 14.6, "highest_NQR_line_MHz": 2.42}, "Cu": {"Vzz_1e21_V_per_m2": 1.15, "asymmetry": 0.43, "Vzz_axis": "towards a neighbouring Se", "isotope": "63Cu", "quadrupole_coupling_size_MHz": 6.13, "highest_NQR_line_MHz": 3.16}, "Sc": {"Vzz_1e21_V_per_m2": -1.06, "asymmetry": 0.46, "isotope": "45Sc", "quadrupole_coupling_size_MHz": 5.66, "highest_NQR_line_MHz": 1.19}, "Se1": {"Vzz_1e21_V_per_m2": 5.65, "asymmetry": 0.41}, "Se2": {"Vzz_1e21_V_per_m2": -2.53, "asymmetry": 0.22}, "Se3": {"Vzz_1e21_V_per_m2": -9.05, "asymmetry": 0.95}}}, "ground_state": {"method": "r²SCAN", "program": "dft", "energy_above_hull_meV_per_atom": 6, "magnetic_order": "none"}, "notes_on_the_results": {"notes": ["By Löwdin's projections, Cu's d orbitals hold 9.81 electrons, and dxy + dx²−y² − (dxz + dyz)/2 − dz² is +0.02, with z along the axis of Vzz. These counts move charge from anions to cations, so they compare only between sites with like neighbours, and to about 0.03 electron. A positive imbalance makes Vzz more positive, but uneven p orbitals, which aren't counted, often outweigh it.", "Where the asymmetry is near 1, Vzz's sign and axis say little.", "The remaining notes are on the crystal's structure and ground state.", "The crystal lies 6 meV per atom above another structure of this formula, one from OQMD in space group Cmcm."]}, "run_times": {"this_property": ["r²SCAN single point with electric field gradients (12 atoms, 144 k-points): 24 s on 4 vCPUs (AMD EPYC).", "r²SCAN single point (12 atoms, 144 k-points): 58 s on 4 vCPUs (AMD EPYC).", "Together these used 5.5 vCPU-minutes."]}}